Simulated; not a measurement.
{"formula": "LiBaCoH6", "space_group": "P312", "property": "spin–orbit splittings at the band edges", "method": {"name": "r²SCAN with spin–orbit coupling", "program": "dft", "known_error": "In our tests on 11 semiconductors with no atom heavier than tellurium, r²SCAN's split-off energies were typically 5% under the measured ones (in Carrier and Wei, arXiv:cond-mat/0403409), while its gaps are usually too narrow, and its spin splittings have had only one test against measurement (Sakano et al., arXiv:1205.3005)."}, "notes": ["The bands, and so the gap, were made self-consistent with spin–orbit coupling, with no atom moved.", "Coordinates of k are in the reciprocal axes of the conventional cell.", "The remaining notes are on the crystal's structure and ground state.", "The gap in r²SCAN is typically 20 to 30% too narrow, by our tests."], "caution": "Some of these results are doubtful; see the notes after them.", "values": {"r²SCAN_gap_without_the_coupling_eV": 1.87, "r²SCAN_gap_with_the_coupling_eV": 1.81, "valence_top_at": "near k = (0.33, 0.33, 0.08)", "conduction_bottom_at": "near k = (0.48, 0.04, 0.48)", "valence_spin_splitting_meV": 100, "conduction_spin_splitting_meV": 9, "conduction_spin_splitting_coefficient_α_eV_Å": 0.09}, "structure": {"cell": {"a": 4.832, "c": 4.978}, "sites": [["Li", "1a", 0, 0, 0], ["Ba", "1d", "1/3", "2/3", 0.5], ["Co", "1e", "2/3", "1/3", 0], ["H", "6l", 0.3935, 0.1003, 0.8183]], "relaxed_in": "r²SCAN", "starting_structure": "a calculated one from the Alexandria database"}, "ground_state": {"method": "r²SCAN", "program": "dft", "energy_above_hull_meV_per_atom": 59, "magnetic_order": "none"}, "notes_on_the_results": {"notes": ["r²SCAN's gap with the coupling, 1.81 eV, is well under HSE06's with spin–orbit coupling, 3.27, which can make the spin splittings many times too large.", "Without the coupling, neither edge is a threefold level that lies clear of the other bands, so no split-off energy is given.", "Spins at the valence edge: the band's two branches lie 103 meV apart, with their spins along [0 0 1]. The edge is a valley away from the k-points at which time reversal makes them meet, so it has no linear coefficient. Of such points the band comes nearest to the edge at M, 53 meV lower, near which its branches part by 2αk, with α of 0.24 eV Å roughly along [0 1 0] and next to nothing across it.", "Spins at the conduction edge: the band's two branches lie 9.4 meV apart. The edge lies 0.060 Å⁻¹ from L, where time reversal makes them meet, and 1.7 meV lower than the band there. Near L they part by 2αk, with a linear coefficient α of 0.09 eV Å roughly along [0 1 −2], 0.06 roughly along [0 3 1], and next to nothing at right angles to both. The spins circle round the point at right angles to k, in Rashba's pattern. Their component along any one axis makes up at most 65% of their squared length, with each direction of k weighted by its splitting squared. The points that are equivalent to it, or nearly, have other axes, and over them all the share is 40%. Rashba's pattern makes up 95% of the spins' squared length, with the same weights."]}, "run_times": {"this_property": ["r²SCAN+SOC single point with band energies (9 atoms, 5×5×5 k-mesh, with a search for the band edges over many further k-points): 7 s on 16 vCPUs (Intel Xeon)."]}}